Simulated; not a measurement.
{"formula": "HgReO4", "space_group": "P2_1/c", "property": "spin–orbit splittings at the band edges", "method": {"name": "r²SCAN with spin–orbit coupling", "program": "dft", "known_error": "In our tests on 11 semiconductors with no atom heavier than tellurium, r²SCAN's split-off energies were typically 5% under the measured ones (in Carrier and Wei, arXiv:cond-mat/0403409), while its gaps are usually too narrow, and its spin splittings have had only one test against measurement (Sakano et al., arXiv:1205.3005)."}, "notes": ["The bands, and so the gap, were made self-consistent with spin–orbit coupling, with no atom moved.", "The crystal has an inversion, which with time reversal keeps every level twofold, so no band's spins are split.", "Coordinates of k are in the reciprocal axes of the conventional cell.", "The remaining notes are on the crystal's structure and ground state.", "The gap in r²SCAN+rVV10 is typically 20 to 30% too narrow, by our tests."], "structure": {"cell": {"a": 5.577, "b": 4.962, "c": 14.987, "beta": 108.65}, "sites": [["Hg", "4e", 0.1059, 0.1732, 0.0623], ["Re", "4e", 0.3595, 0.1482, 0.3438], ["O", "4e", 0.1662, 0.0702, 0.2318], ["O", "4e", 0.2319, 0.0198, 0.4259], ["O", "4e", 0.3369, 0.5196, 0.1388], ["O", "4e", 0.3884, 0.0083, 0.8591]], "relaxed_in": "r²SCAN+rVV10", "starting_structure": "a calculated one from the Materials Project"}, "values": {"r²SCAN_gap_without_the_coupling_eV": 2.95, "r²SCAN_gap_with_the_coupling_eV": 2.91, "valence_top_at": "zone-boundary point k = (0.5, 0.5, −0.5)", "conduction_bottom_at": "zone-boundary point k = (0.5, 0.5, −0.5)", "valence_spin_splitting_meV": 0, "valence_spin_splitting_coefficient_α_eV_Å": 0, "conduction_spin_splitting_meV": 0, "conduction_spin_splitting_coefficient_α_eV_Å": 0}, "ground_state": {"method": "r²SCAN+rVV10", "program": "dft", "energy_above_hull_meV_per_atom": 0, "magnetic_order": "none"}, "notes_on_the_results": {"notes": ["Without the coupling, neither edge is a threefold level that lies clear of the other bands, so no split-off energy is given."]}, "run_times": {"this_property": ["r²SCAN single point (24 atoms, 24 k-points): 15 s on 4 vCPUs (AMD EPYC).", "r²SCAN single point (24 atoms, 100 k-points): 13 s on 16 vCPUs (AMD EPYC).", "r²SCAN single point with band energies (24 atoms, 24 k-points, bands at 71 k-points): 18 s on 16 vCPUs (AMD EPYC).", "r²SCAN single point with band energies, 3 runs (24 atoms, 24 k-points): from 15 s (bands at 8 k-points) to 19 s (bands at 14 k-points) on 4 vCPUs (AMD EPYC), summing to 51 s.", "r²SCAN+SOC single point with band energies (24 atoms, 24 k-points, with a search for the band edges over many further k-points): 23 s on 16 vCPUs (AMD EPYC).", "Together these used 19 vCPU-minutes."]}}